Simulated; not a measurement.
{"material": "amorphous SiO₂/largely crystalline HfO₂ with an oxide layer of 50% Al and 50% Hg", "family": "dipole layers between amorphous silica and largely crystalline hafnia", "design": {"dopant": "Hg", "codopant": "Al", "share": 50}, "added_cations_1e14_per_cm2": {"Al": 3.63, "Hg": 3.63}, "method": "Learned potentials made this structure. NEP89 quenched the two films, and PET-MAD relaxed them, and then, with every mass set to 25 u, melted the middle of the stack at 5000 K, held it at 3200 K for 4.5 ps, cooled it to 1400 K in 9 ps and then to 100 K, and relaxed it. r²SCAN at 500 eV (PAW, Γ point, dipole correction) then relaxed it for up to 12 steps, towards 0.12 eV/Å. Atoms tagged 0 stayed where the potentials put them, and those tagged 2 moved as one body. The undoped stacks' and crystalline oxides' values were calculated beforehand in the DFT code, with the same PAW files. A threshold shift is the vacuum step of a blank, which is the same stack with a layer of HfO₂, less this stack's.", "check_against_measurements": "This method missed its check: for six elements, differences between mean shifts were 0.32 V off, where 0.25 was allowed and predicting no change gives 0.44. That supports a large change's direction, and not its size. The other quantities are unchecked. Measured with Al alone, in other stacks: +40 mV for each 10¹⁴/cm² (Suarez-Segovia et al., IEEE Electron Device Letters), and +0.12 V for 0.56 nm of its oxide (Zheng et al., IEEE Transactions on Electron Devices, 2022). No measured shift was compared for Hg.", "limits": "There is no silicon channel, gate metal or fixed charge, and the layer was put at the interface by hand. The potentials have no explicit long-range electrostatics. PET-MAD's energies favour large dipoles more than r²SCAN's do, so it probably exaggerates differences between layers. The slab's free faces can set its gap. The melt's height is fixed by an assumed volume for each oxide, which the added thickness mostly repeats.", "note": "This is one small glass. Its step scatters from glass to glass by 0.6 to 1.2 V, depending on the layer, so only the mean of many is a prediction. A state's shares are as the DFT code divides it among the atoms, and another division would give other shares.", "zero_of_the_shifts": "The blank only adds HfO₂ to HfO₂, which should shift nothing, yet its vacuum step lies 0.26 ± 0.05 V from that of the stack with no layer, for an unknown cause. So the zero of these shifts is unsure by about that much, and those from the blank were mostly more negative than the measured ones.", "threshold_shift_of_all_cells_V": {"mean": -0.323, "standard_error": 0.075, "cells": 103, "mean_from_the_stack_with_no_layer": -0.052}, "left_out_of_the_mean_because": "the gap was under 0.2 eV", "r2SCAN": {"vacuum_step_hafnia_less_silica_eV": 0.678, "slab_gap_eV": 0.025, "highest_filled_state_shares": {"O": 0.94, "Si": 0.0, "Hf": 0.04, "Hg": 0.01, "Al": 0.0}, "lowest_empty_state_shares": {"O": 0.44, "Si": 0.03, "Hf": 0.0, "Hg": 0.52, "Al": 0.0}, "threshold_shift_V": -2.248, "largest_force_left_eV_per_angstrom": 0.088, "dopants": {"Al": {"effective_coordination_number": 4.39, "oxygen_bond_angstrom": 1.811, "share_of_its_oxygens_on_Si": 0.33, "share_of_its_oxygens_on_Hf": 0.73}, "Hg": {"effective_coordination_number": 2.64, "oxygen_bond_angstrom": 2.114, "share_of_its_oxygens_on_Si": 0.83, "share_of_its_oxygens_on_Hf": 0.17}}, "Si_O_Si_bridges": 40, "oxygens_on_one_Si": 16, "O_O_bonds": 0}, "structure_from_the_learned_potentials": {"cell_angstrom": [10.5, 10.5, 29.0], "elements": "O Si Si O O Si Si O O Si O O O O O O Si Si O O O O O Si O O O O O Si O O Si Si Si O O O O O Si O Si O O Si O Si O O O O O O Si Si Si O Si O Si O O O O O Si Si Si O O O O O O O Hf O O Hf Hf O Hf O Hf O O Hf O O O Hf O O Hf O Hf O O Hf O O O O Hf O O O Hf Hf O O O Hf O Hf O Hf O O O Hf O Hf O Hf O O O Hf O O Hf O O Hf O Hf O O O Hf O O Hg O Hg O O O O Al Hg O O Al O Hg Al O O Al", "tags": "011101101001001000001100111100000101100011010011010001100011010011011000122121121211212112122221111211222212211222212111211221121211122122112122111111111111111111", "positions_angstrom": [[3.617, 1.126, 7.454], [0.35, 0.915, 11.574], [5.485, 9.16, 12.429], [8.067, 1.317, 10.214], [2.63, 7.328, 5.627], [6.957, 6.604, 12.012], [3.067, 1.418, 11.548], [6.095, 4.151, 5.864], [4.591, 9.245, 13.786], [1.507, 3.139, 6.25], [9.418, 0.23, 6.081], [9.427, 10.371, 15.937], [2.141, 4.634, 6.011], [0.182, 6.115, 6.073], [6.122, 2.919, 10.206], [10.441, 2.784, 5.918], [6.279, 2.517, 6.054], [1.749, 6.162, 6.403], [7.219, 9.412, 6.932], [8.988, 1.961, 8.004], [0.623, 9.816, 11.769], [9.545, 1.4, 12.353], [2.459, 2.173, 5.353], [8.832, 9.543, 7.034], [8.536, 4.029, 10.246], [6.034, 0.138, 12.083], [5.898, 6.266, 10.781], [3.105, 10.297, 11.683], [9.32, 8.074, 6.637], [2.61, 7.685, 8.723], [4.846, 8.746, 6.394], [6.202, 2.205, 7.653], [6.778, 5.261, 6.854], [8.876, 4.04, 15.541], [9.443, 6.507, 7.009], [0.149, 1.172, 9.978], [7.221, 2.7, 12.394], [1.699, 2.822, 7.845], [9.465, 6.393, 8.64], [7.808, 2.2, 5.602], [7.195, 8.865, 16.878], [4.672, 8.49, 11.14], [3.26, 8.761, 6.17], [8.377, 6.428, 11.216], [5.09, 1.649, 5.338], [9.194, 1.832, 6.379], [3.015, 1.618, 9.928], [2.056, 9.034, 11.58], [9.324, 9.931, 8.532], [0.24, 5.379, 10.711], [3.969, 6.852, 9.036], [2.619, 8.9, 7.648], [6.53, 4.688, 8.354], [2.054, 8.298, 10.113], [7.632, 2.798, 10.863], [3.077, 2.262, 8.481], [6.088, 8.315, 7.3], [6.265, 6.781, 6.81], [9.255, 5.555, 10.108], [1.591, 1.838, 12.082], [3.602, 1.123, 5.823], [4.233, 2.188, 12.271], [8.343, 5.433, 6.51], [1.749, 6.509, 8.011], [6.783, 8.162, 12.474], [0.923, 8.396, 15.352], [5.746, 3.326, 8.731], [9.276, 0.93, 9.197], [5.124, 7.428, 10.01], [5.972, 8.356, 8.933], [3.092, 10.142, 5.32], [4.138, 3.494, 8.581], [1.37, 7.808, 17.924], [0.301, 7.859, 21.656], [0.35, 9.61, 23.611], [6.759, 9.661, 20.121], [1.715, 9.608, 22.136], [3.794, 7.359, 19.101], [6.57, 6.17, 19.949], [6.964, 2.601, 22.155], [8.976, 1.265, 17.438], [5.553, 0.856, 21.666], [5.899, 2.84, 16.303], [1.323, 6.137, 19.921], [9.556, 4.352, 23.247], [6.425, 4.678, 17.69], [8.408, 9.606, 23.676], [2.642, 6.256, 18.063], [8.991, 4.983, 19.328], [8.076, 4.351, 21.868], [9.522, 7.622, 18.769], [6.964, 6.102, 22.154], [3.151, 9.606, 23.671], [8.41, 6.106, 23.676], [1.715, 2.607, 22.134], [1.377, 9.434, 20.077], [3.016, 3.076, 18.082], [5.055, 0.887, 16.933], [6.461, 7.739, 17.841], [6.967, 9.603, 22.15], [9.958, 2.248, 18.973], [9.957, 4.367, 14.401], [5.594, 2.602, 23.627], [5.549, 4.351, 21.668], [1.714, 6.108, 22.136], [2.83, 7.858, 21.852], [2.326, 1.059, 18.024], [8.079, 7.853, 21.863], [9.554, 7.854, 23.246], [5.734, 4.217, 19.49], [9.476, 2.642, 16.152], [5.55, 7.847, 21.668], [8.409, 2.601, 23.68], [9.556, 0.855, 23.245], [5.595, 6.1, 23.627], [5.506, 8.096, 19.595], [0.299, 4.357, 21.655], [0.891, 0.823, 19.508], [5.67, 1.455, 14.591], [6.628, 5.705, 13.313], [0.351, 2.607, 23.612], [0.219, 4.21, 19.491], [1.734, 2.7, 20.009], [4.297, 4.355, 23.249], [5.594, 9.604, 23.617], [2.732, 8.273, 14.772], [3.507, 6.688, 15.831], [2.833, 0.856, 21.85], [6.871, 2.59, 20.106], [4.298, 7.854, 23.249], [1.457, 4.46, 17.87], [7.159, 2.08, 17.666], [10.247, 8.668, 16.96], [2.828, 4.36, 21.852], [0.35, 6.106, 23.613], [6.102, 0.867, 19.09], [0.304, 0.861, 21.654], [4.299, 0.854, 23.247], [4.552, 9.893, 18.938], [3.999, 3.471, 16.417], [8.081, 0.854, 21.86], [8.042, 6.181, 18.084], [3.152, 2.607, 23.663], [3.152, 6.109, 23.668], [5.741, 0.282, 9.648], [8.448, 7.894, 16.479], [9.428, 0.621, 14.144], [3.452, 9.76, 15.964], [3.819, 4.764, 18.947], [7.513, 10.181, 17.778], [7.3, 3.715, 15.198], [3.646, 10.491, 17.571], [5.212, 6.14, 14.718], [2.298, 8.035, 12.814], [8.922, 5.257, 16.598], [0.548, 7.807, 19.701], [4.662, 2.397, 19.028], [10.401, 4.825, 12.594], [5.091, 10.39, 15.3], [10.282, 10.301, 18.206], [6.339, 9.221, 15.601], [5.82, 1.755, 12.864]]}, "structure_after_r2SCAN": {"cell_angstrom": [10.5, 10.5, 29.0], "elements": "O Si Si O O Si Si O O Si O O O O O O Si Si O O O O O Si O O O O O Si O O Si Si Si O O O O O Si O Si O O Si O Si O O O O O O Si Si Si O Si O Si O O O O O Si Si Si O O O O O O O Hf O O Hf Hf O Hf O Hf O O Hf O O O Hf O O Hf O Hf O O Hf O O O O Hf O O O Hf Hf O O O Hf O Hf O Hf O O O Hf O Hf O Hf O O O Hf O O Hf O O Hf O Hf O O O Hf O O Hg O Hg O O O O Al Hg O O Al O Hg Al O O Al", "tags": "011101101001001000001100111100000101100011010011010001100011010011011000122121121211212112122221111211222212211222212111211221121211122122112122111111111111111111", "positions_angstrom": [[3.617, 1.126, 7.454], [0.424, 0.828, 11.594], [5.67, 9.045, 12.385], [8.098, 1.298, 10.209], [2.63, 7.328, 5.627], [7.134, 6.528, 11.932], [3.166, 1.37, 11.562], [6.095, 4.151, 5.864], [4.912, 9.104, 13.793], [1.507, 3.139, 6.25], [9.418, 0.23, 6.081], [10.076, 10.105, 15.964], [2.141, 4.634, 6.011], [0.182, 6.115, 6.073], [6.144, 2.862, 10.181], [10.441, 2.784, 5.918], [6.279, 2.517, 6.054], [1.749, 6.162, 6.403], [7.219, 9.412, 6.932], [8.988, 1.961, 8.004], [0.772, 9.748, 11.796], [9.611, 1.212, 12.407], [2.459, 2.173, 5.353], [8.832, 9.543, 7.034], [8.564, 3.992, 10.212], [6.136, 0.048, 11.959], [6.038, 6.215, 10.703], [3.25, 10.252, 11.644], [9.32, 8.074, 6.637], [2.61, 7.685, 8.723], [4.846, 8.746, 6.394], [6.202, 2.205, 7.653], [6.778, 5.261, 6.854], [9.381, 3.692, 15.506], [9.443, 6.507, 7.009], [0.187, 1.13, 9.996], [7.267, 2.649, 12.37], [1.699, 2.822, 7.845], [9.465, 6.393, 8.64], [7.808, 2.2, 5.602], [7.719, 8.504, 16.836], [4.766, 8.387, 11.162], [3.26, 8.761, 6.17], [8.551, 6.397, 11.16], [5.09, 1.649, 5.338], [9.194, 1.832, 6.379], [3.124, 1.609, 9.932], [2.208, 8.975, 11.622], [9.324, 9.931, 8.532], [0.353, 5.231, 10.598], [3.969, 6.852, 9.036], [2.619, 8.9, 7.648], [6.53, 4.688, 8.354], [2.11, 8.282, 10.128], [7.66, 2.787, 10.852], [3.077, 2.262, 8.481], [6.088, 8.315, 7.3], [6.265, 6.781, 6.81], [9.359, 5.491, 10.074], [1.673, 1.774, 12.058], [3.602, 1.123, 5.823], [4.353, 2.081, 12.324], [8.343, 5.433, 6.51], [1.749, 6.509, 8.011], [6.981, 8.09, 12.359], [1.388, 8.094, 15.379], [5.746, 3.326, 8.731], [9.316, 0.927, 9.201], [5.171, 7.356, 9.999], [5.972, 8.356, 8.933], [3.092, 10.142, 5.32], [4.138, 3.494, 8.581], [1.912, 7.423, 17.931], [0.97, 7.455, 21.663], [1.019, 9.206, 23.618], [7.41, 9.254, 20.112], [2.385, 9.204, 22.143], [4.413, 6.981, 19.062], [7.208, 5.778, 19.919], [7.633, 2.197, 22.162], [9.58, 0.945, 17.475], [6.222, 0.452, 21.673], [6.458, 2.527, 16.385], [1.947, 5.759, 19.926], [10.225, 3.948, 23.254], [6.998, 4.242, 17.687], [9.077, 9.202, 23.683], [3.188, 5.878, 18.115], [9.616, 4.573, 19.24], [8.745, 3.947, 21.875], [10.087, 7.24, 18.795], [7.633, 5.698, 22.161], [3.82, 9.202, 23.678], [9.079, 5.702, 23.683], [2.384, 2.203, 22.141], [2.01, 9.037, 20.072], [3.612, 2.695, 18.109], [5.604, 0.519, 16.948], [7.022, 7.364, 17.806], [7.637, 9.199, 22.157], [10.58, 1.876, 19.011], [10.415, 3.89, 14.27], [6.263, 2.198, 23.634], [6.218, 3.947, 21.675], [2.383, 5.704, 22.143], [3.499, 7.455, 21.859], [2.922, 0.676, 18.055], [8.748, 7.449, 21.87], [10.223, 7.45, 23.253], [6.32, 3.832, 19.524], [10.024, 2.349, 16.189], [6.219, 7.443, 21.675], [9.078, 2.197, 23.687], [10.226, 0.451, 23.252], [6.264, 5.696, 23.634], [6.12, 7.697, 19.604], [0.968, 3.953, 21.662], [1.506, 0.426, 19.54], [6.04, 1.147, 14.568], [6.906, 5.569, 13.194], [1.021, 2.204, 23.619], [0.832, 3.797, 19.523], [2.37, 2.301, 20.023], [4.966, 3.952, 23.256], [6.263, 9.2, 23.624], [3.16, 8.007, 14.791], [3.902, 6.365, 15.781], [3.502, 0.452, 21.857], [7.492, 2.191, 20.107], [4.967, 7.451, 23.256], [2.045, 4.056, 17.899], [7.747, 1.684, 17.678], [10.774, 8.334, 17.021], [3.498, 3.956, 21.859], [1.019, 5.702, 23.62], [6.718, 0.472, 19.129], [0.973, 0.457, 21.661], [4.968, 0.45, 23.254], [5.169, 9.516, 18.989], [4.557, 3.132, 16.43], [8.75, 0.45, 21.867], [8.636, 5.811, 18.079], [3.821, 2.203, 23.67], [3.821, 5.705, 23.675], [5.854, 0.249, 9.749], [9.007, 7.594, 16.431], [9.761, 0.389, 14.208], [3.97, 9.361, 16.058], [4.414, 4.378, 18.981], [8.086, 9.805, 17.749], [7.816, 3.332, 15.163], [4.232, 10.098, 17.643], [5.528, 5.851, 14.647], [2.552, 7.971, 12.813], [9.439, 4.969, 16.488], [1.148, 7.427, 19.721], [5.292, 2.026, 19.012], [10.622, 4.566, 12.483], [5.567, 10.082, 15.341], [10.829, 9.938, 18.269], [6.835, 8.895, 15.57], [5.957, 1.619, 12.903]]}, "run_times": ["melt and quench of 2 cells with the learned potential PET-MAD, 64 runs (162 atoms): 2,296 to 6,358 s each on 4 vCPUs (AMD EPYC, Intel Xeon).", "r²SCAN relaxation, 126 runs (162 atoms): 115 to 1,462 s each on 16 vCPUs (AMD EPYC, Intel Xeon).", "HSE06 single point, 4 runs (162 atoms): 617 to 666 s each on 16 vCPUs (AMD EPYC)."]}